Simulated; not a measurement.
{"material": "amorphous SiO₂/largely crystalline HfO₂ with an oxide layer of 75% Be and 25% Tb", "family": "dipole layers between amorphous silica and largely crystalline hafnia", "design": {"dopant": "Be", "codopant": "Tb", "share": 25}, "added_cations_1e14_per_cm2": {"Be": 5.44, "Tb": 1.81}, "method": "Learned potentials made this structure. NEP89 quenched the two films, and PET-MAD relaxed them, and then, with every mass set to 25 u, melted the middle of the stack at 5000 K, held it at 3200 K for 4.5 ps, cooled it to 1400 K in 9 ps and then to 100 K, and relaxed it. r²SCAN in our DFT code at 500 eV (PAW, Γ point, dipole correction) then relaxed it for up to 12 steps, towards 0.12 eV/Å. Atoms tagged 0 stayed where the potentials put them, and those tagged 2 moved as one body. The undoped stacks' and crystalline oxides' values were calculated beforehand in our DFT code, with the same PAW files. A threshold shift is the vacuum step of a blank, which is the same stack with a layer of HfO₂, less this stack's. The learned potential is poor for open 4f shells, so it melted Y in place of Tb, and only the DFT relaxation tells the two apart. There Tb is trivalent, with its 4f electrons held in the core, so their levels are left out of the gap.", "check_against_measurements": "This method missed its check: for six elements, differences between mean shifts were 0.32 V off, where 0.25 was allowed and predicting no change gives 0.44. That supports a large change's direction, and not its size. The other quantities are unchecked. No measured shift was compared for Be. No measured shift was compared for Tb.", "limits": "There is no silicon channel, gate metal or fixed charge, and the layer was put at the interface by hand. The potentials have no explicit long-range electrostatics. PET-MAD's energies favour large dipoles more than r²SCAN's do, so it probably exaggerates differences between layers. The slab's free faces can set its gap. The melt's height is fixed by an assumed volume for each oxide, which the added thickness mostly repeats.", "note": "This is one small glass. Its step scatters from glass to glass by 0.6 to 1.2 V, depending on the layer, so only the mean of many is a prediction. A state's shares are as our DFT code divides it among the atoms, and another division would give other shares.", "caution": "Some of these results are doubtful; see the notes after them.", "zero_of_the_shifts": "The blank only adds HfO₂ to HfO₂, which should shift nothing, yet its vacuum step lies 0.26 ± 0.05 V from that of the stack with no layer, for an unknown cause. So the zero of these shifts is unsure by about that much, and those from the blank were mostly more negative than the measured ones. This layer's mean shift is negative from the blank and positive from the stack with no layer, so the calculation doesn't show which way it moves a threshold.", "threshold_shift_of_all_cells_V": {"mean": -0.131, "standard_error": 0.073, "cells": 128, "mean_from_the_stack_with_no_layer": 0.133}, "r2SCAN": {"vacuum_step_hafnia_less_silica_eV": -1.809, "slab_gap_eV": 4.082, "highest_filled_state_shares": {"Si": 0.03, "O": 0.93, "Hf": 0.02, "Tb": 0.0, "Be": 0.02}, "lowest_empty_state_shares": {"Si": 0.0, "O": 0.39, "Hf": 0.61, "Tb": 0.0, "Be": 0.0}, "threshold_shift_V": 0.193, "largest_force_left_eV_per_angstrom": 0.099, "dopants": {"Be": {"effective_coordination_number": 3.28, "oxygen_bond_angstrom": 1.579, "share_of_its_oxygens_on_Si": 0.31, "share_of_its_oxygens_on_Hf": 0.56}, "Tb": {"effective_coordination_number": 5.31, "oxygen_bond_angstrom": 2.294, "share_of_its_oxygens_on_Si": 0.36, "share_of_its_oxygens_on_Hf": 0.45}}, "Si_O_Si_bridges": 45, "oxygens_on_one_Si": 6, "O_O_bonds": 0}, "structure_from_the_learned_potentials": {"cell_angstrom": [10.5, 10.5, 28.0], "elements": "Si O Si O O O O O O Si O O O O Si Si O Si O Si O O O O Si O Si Si O O Si O O Si Si Si O O O Si O Si O O O Si Si Si Si O O O O O O O O O O O Si Si O O Si O O Si O O O O Hf O O O O O O O O O O O Hf Hf Hf O Hf O O O O O Hf Hf O O Hf O Hf O O O Hf O O O O Hf Hf O O Hf O O O O Hf Hf O O Hf Hf O O Hf O O Hf O O O Hf Hf O O O Hf O Hf O Hf O O O O Tb Be O Be Be O Be Be O O Tb O Be O", "tags": "11101010110010101110000110000110000010011010110111100110111000100001110011112122211211121222111221212222121122212221211121121112211112211221222211111111111111111", "positions_angstrom": [[6.39, 9.388, 10.767], [0.12, 1.159, 10.387], [2.186, 8.9, 11.692], [9.895, 1.526, 6.227], [3.883, 1.703, 12.373], [2.95, 8.216, 5.505], [8.107, 6.396, 12.768], [3.954, 6.67, 8.93], [8.99, 1.271, 12.131], [0.107, 0.873, 11.984], [7.539, 0.433, 5.458], [5.524, 9.154, 5.43], [1.513, 7.399, 11.754], [8.316, 4.594, 7.87], [7.404, 7.782, 13.303], [4.426, 3.384, 8.753], [5.462, 0.026, 13.655], [7.29, 4.222, 9.116], [0.878, 9.889, 11.942], [0.412, 2.685, 6.77], [1.203, 8.597, 7.416], [1.874, 0.763, 8.394], [1.94, 2.366, 6.354], [7.51, 5.4, 10.264], [8.5, 5.365, 11.562], [10.326, 4.081, 6.205], [7.068, 9.426, 5.9], [8.041, 10.284, 8.5], [0.317, 2.795, 8.399], [5.6, 8.334, 9.873], [3.394, 2.943, 11.421], [9.375, 7.399, 7.45], [2.1, 6.208, 6.999], [9.219, 7.242, 5.833], [4.06, 9.236, 6.159], [2.875, 1.327, 7.204], [2.142, 2.597, 10.444], [3.12, 4.274, 8.424], [8.546, 5.795, 5.508], [7.961, 2.477, 11.639], [6.843, 8.614, 12.096], [1.636, 7.568, 6.226], [5.248, 6.259, 16.592], [5.764, 4.244, 8.399], [7.675, 2.877, 10.04], [5.367, 1.011, 12.424], [8.265, 1.59, 6.335], [4.144, 8.262, 9.199], [0.603, 6.764, 10.566], [4.595, 3.129, 10.334], [7.712, 9.968, 10.026], [0.289, 7.352, 5.3], [3.415, 0.221, 6.16], [9.994, 5.782, 11.154], [3.023, 8.919, 10.247], [9.588, 9.929, 8.164], [8.524, 3.893, 12.242], [5.451, 0.146, 11.043], [0.881, 1.635, 13.195], [7.849, 1.303, 7.914], [10.303, 8.498, 8.214], [2.657, 5.803, 8.474], [1.482, 5.899, 9.55], [7.112, 9.356, 7.532], [8.732, 4.411, 6.326], [4.313, 8.902, 7.711], [8.168, 8.371, 5.299], [1.155, 1.846, 9.407], [3.183, 4.156, 12.421], [10.461, 8.011, 9.744], [4.19, 2.051, 7.85], [7.878, 3.098, 5.834], [3.942, 9.997, 16.897], [0.554, 9.666, 15.174], [0.802, 5.822, 19.045], [9.317, 8.325, 16.95], [0.659, 4.197, 22.7], [4.089, 1.004, 18.863], [4.16, 4.197, 22.7], [0.66, 9.446, 22.701], [9.412, 1.788, 20.691], [2.287, 8.638, 16.937], [0.425, 3.131, 18.802], [7.66, 9.445, 22.7], [7.706, 9.651, 17.504], [4.008, 4.619, 16.528], [5.931, 7.098, 18.497], [4.162, 9.445, 22.701], [2.516, 7.219, 18.514], [5.911, 9.763, 20.881], [5.909, 1.79, 20.691], [9.412, 9.762, 20.88], [7.696, 8.441, 19.02], [5.923, 0.322, 17.136], [0.853, 4.482, 17.332], [2.41, 8.295, 22.272], [4.157, 7.005, 22.638], [0.164, 7.209, 14.567], [9.411, 3.046, 22.273], [4.731, 4.892, 14.608], [4.161, 5.63, 21.17], [7.663, 4.196, 22.701], [7.663, 7.004, 22.641], [4.162, 1.756, 22.648], [9.428, 7.028, 18.609], [2.41, 4.515, 20.882], [0.643, 8.301, 18.764], [2.771, 3.587, 17.817], [9.411, 4.51, 20.878], [5.911, 3.045, 22.274], [9.411, 8.295, 22.272], [9.323, 0.443, 17.135], [0.661, 7.004, 22.645], [4.162, 0.383, 21.175], [2.405, 7.041, 20.687], [4.16, 5.944, 19.003], [0.661, 1.755, 22.647], [2.104, 0.715, 17.058], [1.776, 1.71, 14.986], [0.503, 9.702, 17.297], [2.412, 1.793, 20.693], [6.618, 8.171, 16.76], [9.359, 1.88, 18.558], [2.411, 3.047, 22.276], [0.582, 0.556, 19.05], [7.284, 4.823, 15.691], [2.181, 1.923, 18.664], [5.912, 4.513, 20.883], [5.912, 7.038, 20.689], [5.983, 1.83, 18.474], [7.611, 5.912, 18.982], [7.823, 2.956, 17.869], [5.513, 3.434, 17.29], [7.662, 0.38, 21.174], [0.66, 5.632, 21.171], [3.0, 3.297, 15.05], [6.411, 7.076, 14.418], [7.661, 1.754, 22.643], [0.662, 0.383, 21.174], [9.707, 5.614, 17.09], [7.663, 5.63, 21.172], [9.414, 7.038, 20.689], [5.911, 8.296, 22.271], [2.412, 9.767, 20.884], [0.542, 2.883, 16.131], [2.332, 5.941, 16.752], [4.411, 8.66, 15.363], [2.141, 7.992, 14.833], [6.04, 5.572, 15.077], [7.634, 0.678, 19.075], [7.04, 3.897, 16.879], [10.033, 8.658, 14.552], [6.551, 2.127, 12.354], [5.586, 7.687, 15.697], [3.688, 4.066, 13.842], [3.268, 0.271, 15.044], [3.122, 8.979, 13.019], [8.782, 6.43, 15.358], [8.509, 8.55, 14.199], [4.183, 9.821, 14.108], [4.295, 8.495, 18.393]]}, "structure_after_r2SCAN": {"cell_angstrom": [10.5, 10.5, 28.0], "elements": "Si O Si O O O O O O Si O O O O Si Si O Si O Si O O O O Si O Si Si O O Si O O Si Si Si O O O Si O Si O O O Si Si Si Si O O O O O O O O O O O Si Si O O Si O O Si O O O O Hf O O O O O O O O O O O Hf Hf Hf O Hf O O O O O Hf Hf O O Hf O Hf O O O Hf O O O O Hf Hf O O Hf O O O O Hf Hf O O Hf Hf O O Hf O O Hf O O O Hf Hf O O O Hf O Hf O Hf O O O O Tb Be O Be Be O Be Be O O Tb O Be O", "tags": "11101010110010101110000110000110000010011010110111100110111000100001110011112122211211121222111221212222121122212221211121121112211112211221222211111111111111111", "positions_angstrom": [[6.293, 9.492, 10.728], [-0.005, 1.145, 10.301], [2.074, 8.925, 11.61], [9.895, 1.526, 6.227], [3.812, 1.808, 12.409], [2.95, 8.216, 5.505], [7.9, 6.414, 12.687], [3.954, 6.67, 8.93], [8.854, 1.259, 12.062], [-0.046, 0.841, 11.887], [7.539, 0.433, 5.458], [5.524, 9.154, 5.43], [1.447, 7.404, 11.77], [8.316, 4.594, 7.87], [7.142, 7.782, 13.222], [4.426, 3.384, 8.753], [5.3, 0.051, 13.643], [7.275, 4.23, 9.096], [0.738, 9.87, 11.835], [0.412, 2.685, 6.77], [1.203, 8.597, 7.416], [1.874, 0.763, 8.394], [1.94, 2.366, 6.354], [7.468, 5.424, 10.218], [8.421, 5.382, 11.532], [10.326, 4.081, 6.205], [7.068, 9.426, 5.9], [8.041, 10.284, 8.5], [0.317, 2.795, 8.399], [5.528, 8.41, 9.859], [3.303, 2.973, 11.384], [9.375, 7.399, 7.45], [2.1, 6.208, 6.999], [9.219, 7.242, 5.833], [4.06, 9.236, 6.159], [2.875, 1.327, 7.204], [2.091, 2.503, 10.434], [3.12, 4.274, 8.424], [8.546, 5.795, 5.508], [7.857, 2.502, 11.633], [6.666, 8.692, 12.055], [1.636, 7.568, 6.226], [4.875, 6.26, 16.444], [5.764, 4.244, 8.399], [7.598, 2.888, 10.034], [5.271, 1.072, 12.439], [8.265, 1.59, 6.335], [4.093, 8.267, 9.179], [0.563, 6.744, 10.566], [4.539, 3.148, 10.338], [7.655, 10.008, 10.02], [0.289, 7.352, 5.3], [3.415, 0.221, 6.16], [9.93, 5.798, 11.171], [2.918, 8.903, 10.178], [9.588, 9.929, 8.164], [8.448, 3.915, 12.225], [5.37, 0.26, 11.017], [0.723, 1.626, 13.074], [7.849, 1.303, 7.914], [10.303, 8.498, 8.214], [2.657, 5.803, 8.474], [1.477, 5.9, 9.561], [7.112, 9.356, 7.532], [8.732, 4.411, 6.326], [4.313, 8.902, 7.711], [8.168, 8.371, 5.299], [1.103, 1.808, 9.387], [2.95, 4.221, 12.288], [10.443, 8.0, 9.742], [4.19, 2.051, 7.85], [7.878, 3.098, 5.834], [3.578, 9.984, 16.782], [0.268, 9.629, 15.005], [0.42, 5.795, 18.883], [8.958, 8.281, 16.784], [0.254, 4.17, 22.52], [3.696, 0.961, 18.679], [3.755, 4.171, 22.52], [0.255, 9.42, 22.521], [9.007, 1.761, 20.511], [1.938, 8.604, 16.769], [0.036, 3.104, 18.657], [7.255, 9.419, 22.52], [7.34, 9.625, 17.326], [3.639, 4.61, 16.397], [5.554, 7.082, 18.331], [3.756, 9.419, 22.52], [2.136, 7.19, 18.338], [5.506, 9.736, 20.701], [5.504, 1.763, 20.511], [9.006, 9.736, 20.7], [7.328, 8.435, 18.858], [5.558, 0.285, 16.984], [0.487, 4.452, 17.188], [2.005, 8.269, 22.091], [3.752, 6.979, 22.458], [-0.135, 7.149, 14.459], [9.006, 3.02, 22.093], [4.368, 4.928, 14.474], [3.756, 5.604, 20.99], [7.258, 4.17, 22.521], [7.258, 6.978, 22.461], [3.757, 1.729, 22.467], [9.044, 7.002, 18.436], [2.005, 4.488, 20.702], [0.271, 8.268, 18.586], [2.397, 3.561, 17.675], [9.006, 4.484, 20.698], [5.506, 3.019, 22.094], [9.006, 8.268, 22.092], [8.957, 0.399, 16.951], [0.256, 6.978, 22.464], [3.757, 0.357, 20.995], [2.0, 7.015, 20.507], [3.77, 5.903, 18.826], [0.256, 1.729, 22.466], [1.711, 0.677, 16.893], [1.486, 1.701, 14.893], [0.138, 9.656, 17.112], [2.007, 1.767, 20.512], [6.286, 8.117, 16.613], [8.978, 1.844, 18.364], [2.006, 3.021, 22.095], [0.19, 0.523, 18.869], [6.902, 4.775, 15.527], [1.782, 1.897, 18.49], [5.507, 4.487, 20.702], [5.506, 7.012, 20.509], [5.607, 1.796, 18.296], [7.215, 5.883, 18.808], [7.44, 2.896, 17.657], [5.131, 3.403, 17.131], [7.257, 0.354, 20.993], [0.255, 5.606, 20.991], [2.65, 3.324, 14.926], [6.099, 7.053, 14.269], [7.256, 1.728, 22.463], [0.257, 0.356, 20.994], [9.324, 5.559, 16.967], [7.258, 5.603, 20.991], [9.009, 7.012, 20.509], [5.506, 8.269, 22.09], [2.007, 9.74, 20.703], [0.188, 2.839, 16.015], [1.954, 5.916, 16.593], [4.11, 8.672, 15.256], [1.87, 7.926, 14.632], [5.69, 5.553, 14.927], [7.259, 0.659, 18.901], [6.643, 3.836, 16.691], [9.75, 8.593, 14.44], [6.469, 2.176, 12.398], [5.252, 7.663, 15.555], [3.352, 4.087, 13.729], [3.042, 0.339, 14.949], [2.986, 9.066, 12.934], [8.439, 6.383, 15.22], [8.221, 8.532, 14.155], [3.97, 9.869, 14.033], [3.919, 8.464, 18.269]]}, "notes_on_the_results": {"known_limit": "Where our DFT code holds a lanthanide's 4f shell in the core, it uses pslibrary's PAW files with an added f projector. That projector was set by agreement with VASP, so a repeat in VASP isn't wholly independent. "}, "run_times": ["melt and quench of 2 cells with the learned potential PET-MAD, 64 runs (161 atoms): 2,638 to 6,477 s each on 4 vCPUs (AMD EPYC, Intel Xeon).", "r²SCAN relaxation in our DFT code, 128 runs (161 atoms): 132 to 972 s each on 16 vCPUs (AMD EPYC, Intel Xeon).", "HSE06 single point in our DFT code, 4 runs (161 atoms): 801 to 875 s each on 16 vCPUs (AMD EPYC, Intel Xeon)."]}